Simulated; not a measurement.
{"material": "perovskite CaTiO₃ with 3 Zr for Ti in 8 formula units, with its cations in a quasi-random order, stress-free", "wanted": "its permittivity, soft modes and gap, as a capacitor's dielectric", "series": ["perovskite ATiO₃ with 3 Zr for Ti in 8 formula units, with its cations in a quasi-random order, stress-free: A changes", "perovskite CaTiO₃ with n times 1 Zr for Ti, with its cations in a quasi-random order, stress-free: the share changes", "perovskite CaTiO₃ with 3 M for Ti in 8 formula units, with its cations in a quasi-random order, stress-free: M changes"], "method": "Plane-wave PAW DFT in VASP 6.6.1 (a patched build, r10), at 0 K and without spin, in a neutral periodic cell, Ca₈Ti₅Zr₃O₂₄. It has a cutoff of 600 eV, mostly the GW potentials, a correction for Pulay stress, and 8 k-points, moved a quarter of a step off Γ. Its cations' order is the one in that cell whose pair correlations are nearest to a random alloy's. The learned potential PET-MAD searched for distortions from 34 shaken starts, and PBEsol relaxed its lowest 3 minima and went on from the lowest. As the cell repeats, its added Zr atoms form endless sheets of sites under 4 Å apart. Each functional relaxed the atoms and the lattice itself, and went on downhill wherever a vibration at Γ was unstable, alone or with a strain, whose stiffness was taken from the learned potential. So only distortions with this cell's period were tried. PBEsol then relaxed the cell again from forms in which some or all of its oppositely polarised chains of octahedra were made parallel. None ended in another form of this phase that was clearly lower. Force constants are by central differences: along all 117 directions in PBEsol, and along the soft and polar ones (19 in r²SCAN+rVV10 and 23 in the LDA) in the others, with PBEsol's between the rest. Optical permittivities and Born charges are by perturbation theory, which VASP doesn't have for meta-GGAs. So each permittivity that is labelled r²SCAN+rVV10 has that functional's structure and forces, but PBEsol's optical part and Born charges on that structure. For fields of 1 MV/cm, the atoms are relaxed at fixed strain under the field's forces on their zero-field Born charges, with the symmetry that the field leaves. Gaps are on a finer mesh through Γ. A hybrid's is for the r²SCAN+rVV10 structure, as PBEsol's gap there plus the hybrid's change from it on a coarse mesh. The dielectric-dependent hybrid is PBE0 with its share of exact exchange set to 1 over PBEsol's mean optical permittivity there.", "definitions": "Permittivities are relative and at fixed strain, for one domain with classical ions at 0 K, and have no part from moving walls, hopping defects or carriers. a, b and c are the conventional axes of the ideal perovskite structure, as this cell deforms them. Where it shears them, values along a, b and c are along the three perpendicular directions that lie nearest to them. A mean is a third of the trace. A numerical range is for every force constant being 0.1 eV/Å² stiffer or softer, and a permittivity is given as over a value where a direction that carries a dipole is too flat to resolve. The permittivity between two fields is the change in electric displacement over the change in field, each applied to the relaxed cell. An axis's soft mode is the lowest transverse vibration that gives at least a tenth of the ions' permittivity along it, or else the one that gives most. Where several give about a tenth, a slight change in the forces can change which that is. A negative frequency is an imaginary one. A polar distortion is one that allows a polarisation which the ions on their ideal sites wouldn't, and may be only a dopant's off-centring. Shifts are from the nearest ideal sites, less the anions' mean shift. Their polarisation has no part from the electrons, and includes that of the atoms that move around a dopant or vacancy, which isn't ferroelectricity. Space groups hold within 0.012 Å, and coordinations are Hoppe's effective ones. A cell's framework is the bonds of the cations on Ti's sites, up to 1.3 times each one's mean length. The cell counts as its phase while it keeps most of the ideal framework's bonds, gains few others, and keeps roughly its shape, so it may be tilted, distorted, or rebuilt around a dopant.", "known_errors": ["Against measurements, where the first method is judged by marks that were set beforehand. In these checks alone, a cell with any polar distortion counts as having a 1/ε of 0, since none of the measured crystals is ferroelectric.", "1/ε of titanates and KTaO₃ at room temperature, in r²SCAN+rVV10, PBEsol and the LDA: 5 values are off by a mean 46%, 61% and 32%, or with signs −43%, −61% and −12% (mark 20%). That misses. Scored again afterwards, with each polar cell's own permittivity: 5 values are off by a mean 36%, 42% and 32%, or with signs −33%, −41% and −12%.", "1/ε of rutile, titanates and BaZrO₃ under 50 K, in r²SCAN+rVV10, PBEsol and the LDA: 6 values are off by a mean 32%, 49% and 31%, or with signs −27%, −49% and −2.7% (mark 20%). That misses.", "1/ε between undoped oxides or their axes, in r²SCAN+rVV10, PBEsol and the LDA: 20 changes are off by 23%, 24% and 26% of their mean size (mark 50%); the sign is right in 20, 20 and 20 of 20 (mark 80%). That passes. Scored again afterwards, with each polar cell's own permittivity: 20 changes are off by 24%, 26% and 26% of their mean size; the sign is right in 20, 19 and 20 of 20.", "1/ε with doping or alloying, in rutile, perovskites and MgO, where Al in rutile has only a sign, in r²SCAN+rVV10, PBEsol and the LDA: 7 changes are off by 132%, 122% and 136% of their mean size (mark 50%); the sign is right in 8, 5 and 7 of 10 (mark 80%). That misses. Scored again afterwards, with each polar cell's own permittivity: 7 changes are off by 62%, 72% and 63% of their mean size; the sign is right in 8, 6 and 7 of 10.", "Whether a crystal, alloy or strained film is ferroelectric when cold, in r²SCAN+rVV10, PBEsol and the LDA: it's right in 17, 15 and 17 of 19 (mark 80%). That passes.", "SrTiO₃'s permittivity between ±1 MV/cm at room temperature, from a fit that is probably extrapolated, and which of two directions in rutile a field lowers more, in r²SCAN+rVV10, PBEsol and the LDA: 1 value is off by 39%, 54% and 17%, or with signs 39%, 54% and 17% (mark 30%); the sign is right in 1, 1 and 1 of 1 (mark 100%). That misses.", "Undoped oxides' soft modes at room temperature, in r²SCAN+rVV10, PBEsol and the LDA: 11 values are off by a mean 17%, 27% and 15%, or with signs −14%, −27% and −9% (mark 15%). That misses.", "Undoped oxides' lattice constants at room temperature, in r²SCAN+rVV10, PBEsol and the LDA: 12 values are off by a mean 0.2%, 0.3% and 1.2%, or with signs −0.2%, −0.3% and −1.2% (mark 0.5%). That passes.", "Undoped oxides' optical permittivity, which for the first method is PBEsol's on its structure, in r²SCAN+rVV10, PBEsol and the LDA: 7 values are off by a mean 15%, 16% and 15%, or with signs 15%, 16% and 15% (mark 10%). That misses.", "Undoped oxides' gaps, mostly optical ones, in HSE06, the dielectric-dependent hybrid, r²SCAN+rVV10, PBEsol and the LDA: 18 values are off by a mean 8%, 6%, 29%, 42% and 40%, or with signs −2.6%, 3.0%, −29%, −42% and −40% (mark 10%); 11 changes are off by 38%, 20%, 38%, 48% and 43% of their mean size (mark 50%); the sign is right in 10, 11, 10, 9 and 10 of 11 (mark 80%). That passes.", "Undoped CaTiO₃'s permittivity in r²SCAN+rVV10 is about 290 to 590 along its axes, against a measured 170 at room temperature (quoted by Železný and others).", "A ferroelectric cell's permittivity is that of one frozen domain. So a dopant or strain that makes it more polar can lower it here, and yet raise it at room temperature, by bringing the Curie point nearer. No such permittivity has a check against measurements.", "A finer k-mesh moved a soft mode's force constant by up to 0.1 eV/Å² in rutile, anatase and SrTiO₃, which is about 3% of a permittivity of 100, and 30% of one of 1,000. Equivalent axes can differ by as much. Four cases were repeated whole on finer meshes, which moved their gaps by under 1%.", "In the first 63 repeats in Quantum ESPRESSO, with other potentials, PBEsol's 1/ε differed by a median 3%. Soft crystals differed more: KTaO₃'s permittivity was about 330 here and 2,500 there, and BaO's 109 and 75.", "A doped cell is one arrangement, and not an average over them. So the arrangement, and the cell's shape, can decide the sign of a change, and of a trend with the share.", "The learned potential slightly favours polar forms. Of the first 135 cells that were searched again from another seed, two ended lower, by 1 and 4 meV per formula unit. "], "doubts": ["Some of these results are doubtful; see the notes after them."], "static_permittivity_along_a_b_c": {"r²SCAN+rVV10": [82.0, 81.5, 46.4], "PBEsol": [72.2, 82.1, 49.3], "LDA": [92.4, 88.5, 48.2]}, "mean_static_permittivity": {"r²SCAN+rVV10": 70.0, "PBEsol": 67.9, "LDA": 76.3}, "principal_static_permittivities": {"r²SCAN+rVV10": [45.8, 75.8, 88.3], "PBEsol": [48.2, 71.2, 84.3], "LDA": [47.2, 79.8, 102]}, "optical_permittivity_along_a_b_c": {"PBEsol on the r²SCAN+rVV10 structure": [5.44, 5.4, 5.42], "PBEsol": [5.41, 5.37, 5.4], "LDA": [5.52, 5.48, 5.49]}, "along b (the most polarisable axis in PBEsol)": {"static_permittivity's_numerical_range": {"r²SCAN+rVV10": [76.4, 87.9], "PBEsol": [76.4, 89.5], "LDA": [82.5, 96.3]}, "permittivity_between_fields_of_±1_MV_per_cm": {"r²SCAN+rVV10": 92.7, "PBEsol": 98.7, "LDA": 137}, "polarisation_gained_in_each_field_uC_per_cm2": {"r²SCAN+rVV10": [10.37, 5.87], "PBEsol": [11.24, 6.07], "LDA": [17.54, 6.48]}, "energy_stored_in_each_field_J_per_cm3": {"r²SCAN+rVV10": [5.37, 2.79], "PBEsol": [5.79, 2.89], "LDA": [6.81, 3.06]}}, "soft_mode_along_a_b_c_per_cm": {"r²SCAN+rVV10": [95, 84, 216], "PBEsol": [107, 78, 212], "LDA": [89, 75, 205]}, "its_share_of_the_ions'_permittivity": {"r²SCAN+rVV10": [0.4, 0.13, 0.12], "PBEsol": [0.17, 0.13, 0.12], "LDA": [0.44, 0.11, 0.19]}, "the_cell's_lowest_and_highest_optical_vibration_per_cm": {"PBEsol": [78, 791]}, "gap_eV": {"r²SCAN+rVV10": 3.0, "PBEsol": 2.63, "LDA": 2.48, "HSE06": 4.18, "dielectric-dependent hybrid": 4.32}, "dielectric-dependent_hybrid's_share_of_exact_exchange": 0.185, "space_group": {"r²SCAN+rVV10": "P1, with a polar distortion", "PBEsol": "P1, with a polar distortion", "LDA": "P1, with a polar distortion"}, "a_b_c_A": {"r²SCAN+rVV10": [3.89, 3.88, 3.892], "PBEsol": [3.884, 3.874, 3.886], "LDA": [3.844, 3.831, 3.851]}, "angles_deg": {"r²SCAN+rVV10": [89.9, 91.5, 90.1], "PBEsol": [89.9, 91.6, 90.1], "LDA": [89.9, 91.7, 90.1]}, "volume_per_formula_unit_A3": {"r²SCAN+rVV10": 58.72, "PBEsol": 58.46, "LDA": 56.68}, "mean_polar_shift_of_Ti_along_a_b_c_A": {"r²SCAN+rVV10": [-0.022, -0.059, -0.041], "PBEsol": [-0.021, -0.065, -0.042], "LDA": [-0.024, -0.043, -0.034]}, "polarisation_of_the_ions'_shifts_by_formal_charges_uC_per_cm2": {"r²SCAN+rVV10": 6.3, "PBEsol": 6.5, "LDA": 5.0}, "mean_angle_at_the_anions_that_join_octahedra_deg": {"r²SCAN+rVV10": 150.1, "PBEsol": 149.7, "LDA": 149.1}, "what_explains_them_in_r²SCAN+rVV10": {"by_element": {"Ca": {"mean_bond_A": 2.451, "shortest_bond_A": 2.297, "coordination": 7.1, "largest_shift_A": 0.36, "mean_PBEsol_born_charge_along_a_b_c_e": [2.44, 2.39, 2.45]}, "Zr": {"mean_bond_A": 2.075, "shortest_bond_A": 2.049, "coordination": 6.0, "largest_shift_A": 0.02, "mean_PBEsol_born_charge_along_a_b_c_e": [6.11, 5.97, 6.4]}, "Ti": {"mean_bond_A": 1.956, "shortest_bond_A": 1.864, "coordination": 5.6, "largest_shift_A": 0.13, "mean_PBEsol_born_charge_along_a_b_c_e": [6.27, 6.3, 6.07]}, "O": {"largest_shift_A": 0.7, "mean_PBEsol_born_charge_along_a_b_c_e": [-2.88, -2.86, -2.88]}}, "framework's_bonds": {"ideal": 48, "lost": 0, "new": 0}, "valence_edge": {"over_the_mean_potential_at_the_oxygen_cores_eV": 121.72, "elements'_shares": {"O": 0.96}}, "conduction_edge": {"over_the_mean_potential_at_the_oxygen_cores_eV": 124.72, "elements'_shares": {"Ti": 0.92, "O": 0.06}}}, "changes": {"from": "perovskite CaTiO₃, stress-free", "1000 over the mean static permittivity": {"r²SCAN+rVV10": 12.3, "PBEsol": 14.5, "LDA": 7.9, "methods_agree_on_the_sign": "yes", "note": "In PBEsol this change is only an estimate, since a direction in the cell that it's compared with is too flat to resolve. With a force constant of 0.02 eV/Å² there, 1000 over that cell's permittivity is 0.2, but it could be from 0 to 0.9."}, "the permittivity between fields of ±1 MV/cm along the most polarisable axis": {"r²SCAN+rVV10": -98.3, "PBEsol": -109.3, "LDA": -12.0, "methods_agree_on_the_sign": "yes"}, "the gap, in eV": {"r²SCAN+rVV10": 0.16, "PBEsol": 0.2, "LDA": 0.06, "HSE06": 0.21, "dielectric-dependent hybrid": 0.46, "methods_agree_on_the_sign": "yes"}}, "r²SCAN+rVV10_structure": {"cell_A": [[7.779, -0.008, -0.104], [-0.008, 7.76, 0.009], [-0.104, 0.009, 7.784]], "fractional_positions": {"Ca": "0.9722 0.9985 0.0057; 0.9868 0.9957 0.5388; 0.0292 0.5044 0.9702; 0.0275 0.5079 0.4794; 0.4749 0.9968 0.0184; 0.4680 0.9937 0.5287; 0.5106 0.4988 0.9567; 0.5273 0.5062 0.4944", "Zr": "0.2510 0.2493 0.2511; 0.7508 0.2521 0.2506; 0.7491 0.7515 0.2492", "Ti": "0.2398 0.2424 0.7536; 0.2523 0.7462 0.2374; 0.2518 0.7457 0.7402; 0.7381 0.2417 0.7443; 0.7563 0.7417 0.7540", "O": "0.3034 0.2891 0.9918; 0.0006 0.3156 0.1966; 0.2108 0.9895 0.1912; 0.2012 0.2061 0.5102; 0.0047 0.2169 0.7969; 0.2899 0.9997 0.7812; 0.2940 0.7054 0.0031; 0.0080 0.6923 0.2090; 0.2890 0.5083 0.3138; 0.2053 0.7901 0.5083; 0.0001 0.7846 0.7937; 0.2105 0.5018 0.7234; 0.7053 0.2011 0.9877; 0.5022 0.1829 0.3023; 0.8323 0.0013 0.2832; 0.7983 0.3082 0.5112; 0.5023 0.2862 0.7027; 0.7283 0.0052 0.6922; 0.7093 0.8073 0.9895; 0.4913 0.8056 0.2959; 0.6674 0.5018 0.2144; 0.7913 0.7035 0.5114; 0.4974 0.7180 0.7111; 0.7715 0.5068 0.8065"}}, "notes_on_the_results": {"doubts": ["In the LDA a field of 1 MV/cm seems to switch the cell to another polarisation or form, which may even lie slightly lower, so the permittivity between the fields includes that jump, and may not be reversible.", "In PBEsol a field of 1 MV/cm polarises it over 50% more than its static permittivity would, so it's probably driven into or near another form, and may not come back.", "In r²SCAN+rVV10, PBEsol and the LDA the cell is polar, so its permittivity may be a frozen ferroelectric's, and far from that at room temperature."]}, "run_times": ["a search with the learned potential PET-MAD, 3 runs (20 to 40 atoms): 64 to 208 s each on 16 vCPUs (AMD EPYC).", "PBEsol relaxation in VASP, 6 runs (40 atoms): 234 to 588 s each on 32 vCPUs (AMD EPYC, Intel Xeon).", "PBEsol forces on displaced atoms in VASP, 13 runs (40 atoms): 1,471 to 2,751 s each on 32 vCPUs (AMD EPYC, Intel Xeon).", "r²SCAN+rVV10 relaxation in VASP (40 atoms): 1,516 s on 32 vCPUs (AMD EPYC).", "PBEsol permittivity and Born charges by perturbation theory in VASP, 2 runs (40 atoms): 1,429 to 2,174 s each on 32 vCPUs (AMD EPYC).", "r²SCAN+rVV10 forces on displaced atoms in VASP, 7 runs (40 atoms): 1,205 to 2,021 s each on 32 vCPUs (AMD EPYC).", "r²SCAN+rVV10 relaxation under constant forces in VASP, 4 runs (40 atoms): 846 to 1,656 s each on 32 vCPUs (AMD EPYC, Intel Xeon).", "PBEsol relaxation under constant forces in VASP, 2 runs (40 atoms): 508 to 534 s each on 32 vCPUs (AMD EPYC, Intel Xeon).", "LDA relaxation in VASP (40 atoms): 551 s on 32 vCPUs (AMD EPYC).", "LDA forces on displaced atoms in VASP, 6 runs (40 atoms): 139 to 1,756 s each on 32 vCPUs (AMD EPYC, Intel Xeon).", "LDA permittivity and Born charges by perturbation theory in VASP (40 atoms): 1,274 s on 32 vCPUs (AMD EPYC).", "LDA relaxation under constant forces in VASP, 3 runs (40 atoms): 293 to 1,275 s each on 32 vCPUs (AMD EPYC, Intel Xeon).", "r²SCAN+rVV10 levels on a fine mesh in VASP (40 atoms): 1,026 s on 32 vCPUs (AMD EPYC).", "PBEsol levels on a fine mesh in VASP, 2 runs (40 atoms): 577 to 617 s each on 32 vCPUs (AMD EPYC).", "LDA levels on a fine mesh in VASP (40 atoms): 489 s on 32 vCPUs (AMD EPYC).", "HSE06 single point in VASP, 3 runs (20 to 40 atoms): 455 to 1,249 s each on 32 vCPUs (AMD EPYC).", "dielectric-dependent hybrid single point in VASP (40 atoms): 1,228 s on 32 vCPUs (AMD EPYC).", "PBEsol relaxation in VASP, 4 runs (20 atoms): 86 to 145 s each on 16 vCPUs (AMD EPYC, Intel Xeon).", "PBEsol forces on displaced atoms in VASP, 4 runs (20 atoms): 560 to 636 s each on 16 vCPUs (AMD EPYC).", "r²SCAN+rVV10 relaxation in VASP, 2 runs (20 atoms): 630 to 686 s each on 16 vCPUs (AMD EPYC).", "PBEsol permittivity and Born charges by perturbation theory in VASP, 2 runs (20 atoms): 764 to 872 s each on 16 vCPUs (AMD EPYC).", "r²SCAN+rVV10 forces on displaced atoms in VASP, 5 runs (20 atoms): 498 to 1,066 s each on 16 vCPUs (AMD EPYC, Intel Xeon).", "LDA relaxation in VASP, 2 runs (20 atoms): 141 to 154 s each on 16 vCPUs (AMD EPYC).", "LDA forces on displaced atoms in VASP, 3 runs (20 atoms): 151 to 623 s each on 16 vCPUs (AMD EPYC).", "PBEsol levels on a fine mesh in VASP, 2 runs (20 atoms): 107 to 126 s each on 16 vCPUs (AMD EPYC, Intel Xeon)."]}